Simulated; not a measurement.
{"formula": "BaPt2Al5", "space_group": "Immm", "property": "Bader charges", "method": {"name": "r²SCAN, with Bader's analysis of the density", "program": "our DFT code", "known_error": "In our tests on over 100 crystals, our DFT code's and VASP's mean charges of an element differed by 0.01 e in the median, and by about 0.3 e at most, in perchlorates, where our DFT code's match a calculation with all the electrons."}, "notes": ["Sites are numbered by element in the order of the structure's list, and are given only where an element's atoms differ by 0.05 e or more.", "A Bader charge is not an oxidation state: in a salt it's usually smaller, and in an alloy it also counts how the atoms share the space.", "Our own script averages the atoms' charges, and gives any maximum of the density on a bond between two like atoms of a non-metal or metalloid to those atoms.", "Electrons between the atoms, as in an electride, count as an atom's unless the density has a maximum there.", "The values leave out spin–orbit coupling."], "structure": {"cell": {"a": 4.209, "b": 7.301, "c": 10.401}, "sites": [["Ba", "2a", 0, 0, 0], ["Pt", "4j", 0.5, 0, 0.2713], ["Al", "2d", 0.5, 0, 0.5], ["Al", "8l", 0, 0.1888, 0.3355]], "relaxed_in": "r²SCAN", "starting_structure": "a calculated one from the Open Quantum Materials Database"}, "values": {"mean_charges_e": {"Ba": 1.21, "Pt": -4.2, "Al": 1.44}, "charges_of_unlike_sites_e": {"Al1": 1.54, "Al2": 1.41}, "mean_basin_volumes_Å3": {"Ba": 25.8, "Pt": 39.0, "Al": 11.2}}, "ground_state": {"method": "r²SCAN", "program": "our DFT code", "energy_above_hull_meV_per_atom": 0, "magnetic_order": "none"}, "run_times": {"this_property": ["Our DFT code, r²SCAN single point with Bader charges (8 atoms, 540 k-points): 17 s on 4 vCPUs (AMD EPYC)."]}}